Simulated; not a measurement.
{"material": "amorphous ZrO₂", "defect": "Pd in place of Zr", "method": "These results are calculated by density functional theory, in the hybrid HSE06 unless a key names another functional. The film is modelled by 6 periodic cells, with no surface, which were chosen from 12 for a low energy and a wide gap. First the learned potential PET-MAD-S 1.6 quenched them from the melt at about 70 K/ps, with springs to keep hot anions from pairing. r²SCAN then aged each by keeping whichever of over 100 local disturbances lowered it, and r²SCAN+rVV10 relaxed it to zero stress. Plain r²SCAN then relaxed its atoms once more. Each site is a random Zr atom of a cell. The film only relaxes about the defect, and isn't melted or annealed with it, so an impurity that was there during growth may be bonded otherwise. Our plane-wave PAW DFT code relaxed each charge at fixed volume and spin, first in r²SCAN (500 eV) from distorted starts and from the neighbouring charges' structures, and then in HSE06 (450 eV) from the best of those, at Γ. Spin–orbit coupling and zero-point motion are left out. Charged cells have Kumagai and Oba's correction, and vertical levels that of Gake et al., both in our own code, with the film's dielectric constants from perturbation theory in r²SCAN, at Γ in one to three of its cells.", "known_error": "In our tests, mostly on vacancies, H and main-group guests in oxides and nitrides, a site's thermodynamic level in HSE06 moved by 0.05 eV in VASP at the same structures (root mean square), by 0.2 in a cell four times as large, and by 0.2 with 60% more starts, which moved a mean of six sites by 0.1. Most hardly moved, and a few by 1 eV or more. Those starts moved HSE06's vertical levels by 0.4 eV, and formation energies in both HSE06 and r²SCAN by 0.2, apart from two sites in Si₃N₄. Where we compared them, HSE06's gaps of such cells lay from about 1.5 eV under measured ones (SiO₂ and AlN) to about 1 over (Nb₂O₅), so whether a level near an edge is in a real film's gap isn't settled.", "check_against_measurements": "In HSE06, eleven vertical levels in amorphous oxides were 0.9 eV from measured absorption, photoemission and detrapping energies (root mean square), which misses our bar of 0.6, though an absorption also has the attraction that these leave out. The error in a change was 1.2 eV, against 2.1 for predicting none. HSE06's thermodynamic levels in two silicate glasses failed against redox potentials in melts: under 80% of pairs were in order, and changes were worse than predicting none. A melt compensates each charge and these cells don't, and the errors follow the defect's charge, by about 1 eV for each unit.", "definitions": "A level is the Fermi level at which two relaxed charges are equal in energy, whatever barrier lies between them. A vertical level keeps the atoms of its first charge, and has no attraction between electron and hole. Each method's edges are its own highest filled and lowest empty levels of the same cell with nothing added. They can be tail states, and they and the film's own traps can lie on the miscoordinated atoms that a fast quench leaves. U is the level at which a charge gains an electron less that at which it loses one. It is given only at sites where every carrier is on or beside the defect, and the spin on the Pd changes in both steps with no bond between anions made or broken, so its mean needn't be the difference of the mean levels. A carrier counts as spread if under about half of it lies in a sphere of 15 atoms' volume. So small a cell can't hold a shallow, hydrogen-like state. A state with no unpaired electron is spin-restricted. Each method has its own state of each charge, which is the lowest that it found, except that one with a spread carrier has to be 0.7 eV lower to count, and one with a carrier trapped elsewhere 0.5 eV. Charges that weren't tried can be lower, as the film itself can trap further carriers. A bond is any contact within 0.45 Å of the covalent radii's sum that no third atom bridges at over 80°. Formation energies have the Fermi level at the method's own valence edge, and exchange atoms with fcc Pd and ω-Zr. They leave out what the glass itself gained, where undoing the defect shows a gain. If the Pd held all the change, its formal valence would be the charge plus 4.", "charges_tried": ["+1", "0", "−1", "−2", "−3", "−4"], "sites": 6, "levels": [{"charges": "+1/0", "above_valence_edge_in_hse06_ev": {"mean": 1.12, "standard_deviation": 0.41, "sites": 6}, "below_conduction_edge_in_hse06_ev": {"mean": 4.09, "standard_deviation": 0.4, "sites": 6}, "above_valence_edge_by_site_in_hse06_ev": [0.55, 1.62, 0.86, 1.14, 1.55, 1.01], "above_valence_edge_in_r2scan_ev": {"mean": 0.32, "standard_deviation": 0.16, "sites": 6}, "notes_on_hse06": ["At 4 of the 6 sites the spin changes on the atoms beside the Pd, and hardly on the Pd itself."]}, {"charges": "0/−1", "above_valence_edge_in_hse06_ev": {"mean": 1.85, "standard_deviation": 0.62, "sites": 6}, "below_conduction_edge_in_hse06_ev": {"mean": 3.36, "standard_deviation": 0.65, "sites": 6}, "above_valence_edge_by_site_in_hse06_ev": [2.35, 1.16, 2.33, 1.67, 1.11, 2.47], "above_valence_edge_in_r2scan_ev": {"mean": 1.25, "standard_deviation": 0.57, "sites": 6}, "notes_on_hse06": ["At 1 of the 6 sites the spin changes on the atoms beside the Pd, and hardly on the Pd itself."]}, {"charges": "−1/−2", "above_valence_edge_in_hse06_ev": {"mean": 2.06, "standard_deviation": 0.54, "sites": 6}, "below_conduction_edge_in_hse06_ev": {"mean": 3.15, "standard_deviation": 0.47, "sites": 6}, "above_valence_edge_by_site_in_hse06_ev": [2.49, 1.99, 2.14, 1.23, 1.76, 2.73], "above_valence_edge_in_r2scan_ev": {"mean": 1.52, "standard_deviation": 0.47, "sites": 6}}, {"charges": "−2/−3", "above_valence_edge_in_hse06_ev": {"mean": 3.76, "standard_deviation": 0.22, "sites": 6}, "below_conduction_edge_in_hse06_ev": {"mean": 1.45, "standard_deviation": 0.12, "sites": 6}, "above_valence_edge_by_site_in_hse06_ev": [4.03, 3.84, 3.59, 3.41, 3.83, 3.84], "above_valence_edge_in_r2scan_ev": {"mean": 2.98, "standard_deviation": 0.21, "sites": 6}}, {"charges": "−3/−4", "above_valence_edge_in_hse06_ev": {"mean": 3.77, "standard_deviation": 0.46, "sites": 6}, "below_conduction_edge_in_hse06_ev": {"mean": 1.44, "standard_deviation": 0.39, "sites": 6}, "above_valence_edge_by_site_in_hse06_ev": [4.19, 3.58, 3.4, 3.27, 4.43, 3.76], "above_valence_edge_in_r2scan_ev": {"mean": 2.83, "standard_deviation": 0.43, "sites": 6}}, {"charges": "+1/−1", "above_valence_edge_in_hse06_ev": {"mean": 1.49, "standard_deviation": 0.15, "sites": 6}, "below_conduction_edge_in_hse06_ev": {"mean": 3.72, "standard_deviation": 0.21, "sites": 6}, "above_valence_edge_by_site_in_hse06_ev": [1.45, 1.39, 1.6, 1.4, 1.33, 1.74], "above_valence_edge_in_r2scan_ev": {"mean": 0.78, "standard_deviation": 0.25, "sites": 6}}, {"charges": "0/−2", "above_valence_edge_in_hse06_ev": {"mean": 1.95, "standard_deviation": 0.53, "sites": 6}, "below_conduction_edge_in_hse06_ev": {"mean": 3.26, "standard_deviation": 0.52, "sites": 6}, "above_valence_edge_by_site_in_hse06_ev": [2.42, 1.57, 2.24, 1.45, 1.44, 2.6], "above_valence_edge_in_r2scan_ev": {"mean": 1.38, "standard_deviation": 0.48, "sites": 6}}, {"charges": "−2/−4", "above_valence_edge_in_hse06_ev": {"mean": 3.76, "standard_deviation": 0.32, "sites": 6}, "below_conduction_edge_in_hse06_ev": {"mean": 1.44, "standard_deviation": 0.24, "sites": 6}, "above_valence_edge_by_site_in_hse06_ev": [4.11, 3.71, 3.49, 3.34, 4.13, 3.8], "above_valence_edge_in_r2scan_ev": {"mean": 2.9, "standard_deviation": 0.32, "sites": 6}}], "vertical_levels": [{"from_charge": "+1", "to_charge": "0", "above_valence_edge_in_hse06_ev": {"mean": 2.48, "standard_deviation": 0.47, "sites": 6}, "below_conduction_edge_in_hse06_ev": {"mean": 2.73, "standard_deviation": 0.48, "sites": 6}, "above_valence_edge_by_site_in_hse06_ev": [1.93, 3.02, 2.23, 2.63, 3.01, 2.06]}, {"from_charge": "0", "to_charge": "+1", "above_valence_edge_in_hse06_ev": {"mean": -0.14, "standard_deviation": 0.11, "sites": 2}, "below_conduction_edge_in_hse06_ev": {"mean": 5.33, "standard_deviation": 0.05, "sites": 2}, "above_valence_edge_by_site_in_hse06_ev": [null, null, -0.22, null, null, -0.06], "notes_on_hse06": ["At 4 of the 6 sites there is no value, as a carrier lay away from the defect, the orbital nearest the gap wasn't the defect's, the changed state wasn't found on it, or a calculation failed. The mean leaves such sites out.", "At 2 of the 6 sites it lies within the valence band."]}, {"from_charge": "0", "to_charge": "−1", "above_valence_edge_in_hse06_ev": {"mean": 3.35, "standard_deviation": 0.59, "sites": 6}, "below_conduction_edge_in_hse06_ev": {"mean": 1.86, "standard_deviation": 0.62, "sites": 6}, "above_valence_edge_by_site_in_hse06_ev": [3.73, 3.2, 3.86, 3.19, 2.31, 3.82]}, {"from_charge": "−1", "to_charge": "0", "above_valence_edge_in_hse06_ev": {"mean": 0.5, "standard_deviation": 0.46, "sites": 6}, "below_conduction_edge_in_hse06_ev": {"mean": 4.71, "standard_deviation": 0.47, "sites": 6}, "above_valence_edge_by_site_in_hse06_ev": [0.66, 0.05, 0.84, 0.13, 0.14, 1.16]}, {"from_charge": "−1", "to_charge": "−2", "above_valence_edge_in_hse06_ev": {"mean": 3.45, "standard_deviation": 0.63, "sites": 6}, "below_conduction_edge_in_hse06_ev": {"mean": 1.76, "standard_deviation": 0.6, "sites": 6}, "above_valence_edge_by_site_in_hse06_ev": [3.82, 3.21, 3.83, 2.72, 2.81, 4.28]}, {"from_charge": "−2", "to_charge": "−1", "above_valence_edge_in_hse06_ev": {"mean": 0.76, "standard_deviation": 0.32, "sites": 6}, "below_conduction_edge_in_hse06_ev": {"mean": 4.45, "standard_deviation": 0.23, "sites": 6}, "above_valence_edge_by_site_in_hse06_ev": [1.21, 0.87, 0.47, 0.31, 0.92, 0.77]}, {"from_charge": "−2", "to_charge": "−3", "above_valence_edge_in_hse06_ev": {"mean": 5.17, "standard_deviation": 0.25, "sites": 6}, "below_conduction_edge_in_hse06_ev": {"mean": 0.04, "standard_deviation": 0.18, "sites": 6}, "above_valence_edge_by_site_in_hse06_ev": [5.29, 5.37, 5.41, 4.75, 5.09, 5.09], "notes_on_hse06": ["At 3 of the 6 sites it lies within the conduction band."]}, {"from_charge": "−3", "to_charge": "−2", "above_valence_edge_in_hse06_ev": {"mean": 2.13, "standard_deviation": 0.34, "sites": 6}, "below_conduction_edge_in_hse06_ev": {"mean": 3.08, "standard_deviation": 0.34, "sites": 6}, "above_valence_edge_by_site_in_hse06_ev": [1.79, 1.96, 1.93, 2.0, 2.56, 2.54]}, {"from_charge": "−3", "to_charge": "−4", "above_valence_edge_in_hse06_ev": {"mean": 5.4, "standard_deviation": 0.0, "sites": 3}, "below_conduction_edge_in_hse06_ev": {"mean": -0.15, "standard_deviation": 0.1, "sites": 3}, "above_valence_edge_by_site_in_hse06_ev": [5.41, 5.4, 5.4, null, null, null], "notes_on_hse06": ["At 3 of the 6 sites it lies within the conduction band.", "At 3 of the 6 sites there is no value, as a carrier lay away from the defect, the orbital nearest the gap wasn't the defect's, the changed state wasn't found on it, or a calculation failed. The mean leaves such sites out."]}, {"from_charge": "−4", "to_charge": "−3", "above_valence_edge_in_hse06_ev": {"mean": 2.38, "standard_deviation": 0.58, "sites": 6}, "below_conduction_edge_in_hse06_ev": {"mean": 2.83, "standard_deviation": 0.54, "sites": 6}, "above_valence_edge_by_site_in_hse06_ev": [2.9, 1.9, 2.09, 1.85, 3.26, 2.25]}], "u_by_charge_in_hse06_ev": {"−1": {"mean": 0.12, "standard_deviation": 0.48, "sites": 5}, "−2": {"mean": 1.7, "standard_deviation": 0.41, "sites": 6}, "−3": {"mean": 0.02, "standard_deviation": 0.32, "sites": 6}}, "states_in_hse06": [{"charge": "+1", "sites_by_where_its_carriers_lie": {"on or beside the defect": 6}, "sites_where_it_is_the_lowest_of_the_charges_tried_somewhere_in_the_gap": 6, "sites_by_unpaired_electrons": {"1": 6}, "sites_by_element_with_most_spin": {"O": 5, "Pd": 1}, "sites_with_a_new_bond_between_anions": {"O–O": 2}, "spin_on_the_added_Pd_where_the_state_has_unpaired_electrons": {"mean": 0.15, "standard_deviation": 0.23, "sites": 6}, "bonds_of_the_added_Pd": {"O": {"mean_number": 5.5, "mean_length_angstrom": 2.0}}, "formation_energy_in_r2scan_ev": {"mean": 10.39, "standard_deviation": 0.75, "sites": 6}}, {"charge": "0", "sites_by_where_its_carriers_lie": {"on or beside the defect": 6}, "sites_where_it_is_the_lowest_of_the_charges_tried_somewhere_in_the_gap": 4, "sites_by_unpaired_electrons": {"0": 5, "2": 1}, "sites_by_element_with_most_spin": {"O": 1}, "spin_on_the_added_Pd_where_the_state_has_unpaired_electrons": {"mean": 0.55, "sites": 1}, "bonds_of_the_added_Pd": {"O": {"mean_number": 5.7, "mean_length_angstrom": 2.0}}, "formation_energy_in_r2scan_ev": {"mean": 10.71, "standard_deviation": 0.84, "sites": 6}}, {"charge": "−1", "sites_by_where_its_carriers_lie": {"on or beside the defect": 6}, "sites_where_it_is_the_lowest_of_the_charges_tried_somewhere_in_the_gap": 4, "sites_by_unpaired_electrons": {"1": 6}, "sites_by_element_with_most_spin": {"Pd": 6}, "spin_on_the_added_Pd_where_the_state_has_unpaired_electrons": {"mean": 0.59, "standard_deviation": 0.08, "sites": 6}, "bonds_of_the_added_Pd": {"O": {"mean_number": 5.2, "mean_length_angstrom": 2.07}}, "formation_energy_in_r2scan_ev": {"mean": 11.96, "standard_deviation": 0.33, "sites": 6}}, {"charge": "−2", "sites_by_where_its_carriers_lie": {"on or beside the defect": 6}, "sites_where_it_is_the_lowest_of_the_charges_tried_somewhere_in_the_gap": 6, "sites_by_unpaired_electrons": {"0": 6}, "bonds_of_the_added_Pd": {"O": {"mean_number": 4.0, "mean_length_angstrom": 2.02}}, "formation_energy_in_r2scan_ev": {"mean": 13.48, "standard_deviation": 0.22, "sites": 6}}, {"charge": "−3", "sites_by_where_its_carriers_lie": {"on or beside the defect": 6}, "sites_where_it_is_the_lowest_of_the_charges_tried_somewhere_in_the_gap": 2, "sites_by_unpaired_electrons": {"1": 6}, "sites_by_element_with_most_spin": {"Pd": 6}, "spin_on_the_added_Pd_where_the_state_has_unpaired_electrons": {"mean": 0.77, "standard_deviation": 0.02, "sites": 6}, "bonds_of_the_added_Pd": {"O": {"mean_number": 4.0, "mean_length_angstrom": 2.21}, "Zr": {"mean_number": 0.2, "mean_length_angstrom": 2.73}}, "formation_energy_in_r2scan_ev": {"mean": 16.46, "standard_deviation": 0.36, "sites": 6}}, {"charge": "−4", "sites_by_where_its_carriers_lie": {"on or beside the defect": 6}, "sites_where_it_is_the_lowest_of_the_charges_tried_somewhere_in_the_gap": 6, "sites_by_unpaired_electrons": {"0": 6}, "bonds_of_the_added_Pd": {"O": {"mean_number": 2.5, "mean_length_angstrom": 2.15}, "Zr": {"mean_number": 0.8, "mean_length_angstrom": 2.66}}, "formation_energy_in_r2scan_ev": {"mean": 19.29, "standard_deviation": 0.75, "sites": 6}}], "film": {"cells": 6, "atoms_in_a_cell": {"O": 72, "Zr": 36}, "atoms_of_all_its_cells_by_number_of_bonds_in_r2scan": {"O": {"2": 12, "3": 262, "4": 156, "5": 2}, "Zr": {"5": 6, "6": 79, "7": 109, "8": 21, "9": 1}}, "density_in_r2scan_rvv10_g_per_cm3": 5.51, "static_dielectric_constant_in_r2scan": 21.55, "electronic_dielectric_constant_in_r2scan": 4.72, "gap_in_hse06_ev": 5.21, "gap_in_r2scan_ev": 4.05, "cells_found_to_trap_one_hole_stably_with_nothing_added_in_hse06": "6 of 6", "level_of_that_hole_above_valence_edge_in_hse06_ev": {"mean": 0.97, "standard_deviation": 0.06, "sites": 6}, "cells_found_to_trap_one_electron_stably_with_nothing_added_in_hse06": "6 of 6", "level_of_that_electron_above_valence_edge_in_hse06_ev": {"mean": 4.61, "standard_deviation": 0.12, "sites": 6}}, "run_times": ["a batch of r²SCAN relaxations in our DFT code, 208 runs (108 atoms): 10 to 640 s each on 16 vCPUs (AMD EPYC, Intel Xeon).", "a batch of HSE06 relaxations in our DFT code, 49 runs (108 atoms): 35 to 2,419 s each on 16 vCPUs (AMD EPYC).", "a batch of HSE06 single points in our DFT code, 6 runs (108 atoms): 596 to 736 s each on 16 vCPUs (AMD EPYC)."]}